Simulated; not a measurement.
{"formula": "LiCo(SO4)(OH)", "space_group": "P2_1/c", "property": "relaxed structure and formation energy", "method": {"name": "r²SCAN+U (U = 2.3 eV on Co)", "program": "dft", "known_error": "On oxides and halides with a U in our tests, it missed measured formation enthalpies by 0.03 eV per atom and volumes by 1% on average. Its competing phases and elements may have used any of our builds. Put on one zero, their energies agreed within 0.13 meV per atom in nine of ten, but about one magnetic run in fifty ended in another state."}, "notes": ["The hull is built from a list of measured and predicted phases of these elements, in the same method. Most of those were relaxed by a learned potential and then loosely by DFT, which in a few left the potential's cell as it was.", "The energies of the metals with a U, and of O₂, F₂ and Cl₂, each have a shift that is fitted to measured formation enthalpies.", "A label such as O1 counts that element's sites, in the structure's order.", "The formation energy is relative to bcc Li, Co's fitted energy, H₂ molecules, orthorhombic S₈ and O₂'s fitted energy.", "Our list of phases has no other structure of this formula, so none was compared.", "In our tests on oxides, the gap in r²SCAN with a U missed measured ones by 0.5 eV on average, and was about as often too wide as too narrow.", "r²SCAN+U can choose the wrong magnetic order, or give one to a crystal that really has none."], "caution": "Some of these results are doubtful; see the notes after them.", "structure": {"cell": {"a": 9.639, "b": 5.414, "c": 7.329, "beta": 110.01}, "sites": [["Li", "4e", 0.0814, 0.0649, 0.3184], ["Co", "4e", 0.4448, 0.2355, 0.377], ["H", "4e", 0.3328, 0.4984, 0.0974], ["S", "4e", 0.2102, 0.5608, 0.5128], ["O", "4e", 0.0942, 0.0815, 0.866], ["O", "4e", 0.1617, 0.6828, 0.0168], ["O", "4e", 0.2404, 0.0551, 0.206], ["O", "4e", 0.349, 0.556, 0.4639], ["O", "4e", 0.4323, 0.0681, 0.6305]], "relaxed_in": "r²SCAN+U (U = 2.3 eV on Co)", "before_relaxation": {"source": "a measured one from the Crystallography Open Database", "space_group": "P2_1/c", "cell": {"a": 9.584, "b": 5.426, "c": 7.324, "beta": 109.7}, "sites": [["Li", "4e", 0.088, 0.056, 0.337], ["Co", "4e", 0.446, 0.2354, 0.3778], ["H", "4e", 0.3561, 0.53, 0.1218], ["S", "4e", 0.2072, 0.561, 0.5128], ["O", "4e", 0.0951, 0.0871, 0.8645], ["O", "4e", 0.1596, 0.6813, 0.0136], ["O", "4e", 0.2392, 0.0538, 0.2026], ["O", "4e", 0.3431, 0.5555, 0.4636], ["O", "4e", 0.4323, 0.077, 0.6347]]}}, "values": {"formation_energy_eV_per_atom": -1.693, "energy_above_hull_meV_per_atom": 0, "band_gap_eV": 3.58, "gap_is_direct": false, "least_direct_gap_eV": 3.59, "density_g_per_cm3": 3.31, "volume_Å3_per_atom": 9.98, "magnetic_order": "antiferromagnetic", "kind_of_order_is_decided_in_this_method": true, "net_moment_μB_per_formula_unit": 0.0, "dimensions_of_bonding": 3, "is_polar": false, "nearest_neighbours_Å": {"H–O": 0.97, "S–O": 1.47, "Li–O": 1.93, "Co–O": 2.04}, "neighbours": {"Li": "4 O (1 at 1.93, 2 at 1.94 and 1 at 1.97 Å) [LiO₄, with angles of 95 to 124°]", "Co": "6 O at 2.04 to 2.24 Å [CoO₆ octahedron, angles 80 to 105°]", "H": "1 O at 0.97 Å, facing 1 O at 1.84 Å (O–H···O 168°)", "S": "4 O (1 at 1.47, 2 at 1.48 and 1 at 1.50 Å)", "O1": "1 S at 1.48 Å and 2 Li at 1.94 Å", "O2": "1 S at 1.47 Å and 1 Li at 1.93 Å", "O3": "1 S at 1.48 Å, 1 Li at 1.97 Å and 1 Co at 2.17 Å", "O4": "1 S at 1.50 Å and 2 Co at 2.16 and 2.24 Å", "O5": "1 H at 0.97 Å and 3 Co (1 at 2.04, 1 at 2.06 and 1 at 2.11 Å)"}, "shortest_distances_of_other_pairs_Å": {"Co–Co": 3.09, "Li–Li": 3.12, "Li–Co": 3.5}, "lowest_mixture_of_other_formulas": [{"formula": "CoSO4·H2O", "space_group": "C2/c", "share_of_atoms": 0.5, "formation_energy_eV_per_atom": -1.431, "structure_is_from": "the Materials Project"}, {"formula": "Li2SO4", "space_group": "P2_1/c", "share_of_atoms": 0.389, "formation_energy_eV_per_atom": -2.128, "structure_is_from": "the Materials Project"}, {"formula": "CoO", "space_group": "P6_3mc", "share_of_atoms": 0.111, "formation_energy_eV_per_atom": -1.233, "structure_is_from": "the Materials Project"}], "energy_above_that_mixture_meV_per_atom": -13}, "measured": ["Measured at an unlisted temperature: a = 9.584 Å, b = 5.426 Å, c = 7.324 Å and β = 109.70° (Subban et al., Journal of the American Chemical Society, 2013; COD 4119421). The relaxed volume is 0.2% larger. In the measured cell, the relaxed fractional coordinates put every atom but H within 0.14 Å of its measured place, and every H within 0.29 Å. A measured place of H is often rough, above all where it was found with X-rays, which hardly see H and put it too near the atom that it is bonded to.", "Measured: volume 9.96 Å³/atom (diffraction)."], "notes_on_the_results": {"notes": ["DFT reaches this structure both by itself and after a learned potential has taken the relaxation's first steps. No distortion of lower symmetry was looked for, except any that an order of spins or orbitals brings, so the crystal may be unstable against one.", "Through its 4 O, Li shares corners with 2 Li (Li–O–Li 107°), 1 Co and 4 S. Through its 6 O, Co shares edges with 2 Co, and corners with 1 Li, 4 Co (Co–O–Co 123 to 125°) and 3 S. Through its 4 O, S shares corners with 4 Li and 3 Co.", "The CoO in the mixture lies 4 meV per atom below its usual form, which is in space group Fm-3m (COD 1533087).", "The relaxed crystal is itself among the listed phases, one from the Materials Project, and the Materials Project or the COD lists a sample in its space group.", "Occupations of the d shells' natural orbitals, out of 1 for each spin, with U = 2.3 eV on Co: Co, majority 1.00 × 3, 0.99 × 2 and minority 1.00, 0.99, 0.13, 0.08, 0.04.", "The electrons with a U may settle in several states, and this is the lowest that a search found in this cell.", "The band gap is indirect, from a point near k = (0.3, 0.34, −0.17) to the zone-boundary point k = (0.5, 0.5, 0). The least direct gap lies at a point near k = (0.33, 0.4, −0.11). Here k is in the reciprocal axes of the conventional cell."]}, "run_times": {"relaxation_and_ground_state": ["The learned potential PET-OMat, first guess at the structure, which DFT may not use (36 atoms): 18 s on 4 vCPUs (AMD EPYC).", "r²SCAN+U single point, 28 runs (spin-polarised): from 7 s (36 atoms, 18 k-points, light settings) to 59 s (36 atoms, 100 k-points) on 16 vCPUs (AMD EPYC), summing to 11 min.", "r²SCAN+U single point (36 atoms, 36 k-points, light settings): 30 s on 4 vCPUs (Intel Xeon).", "r²SCAN+U search for the lowest filling of the orbitals, 3 runs (36 atoms, spin-polarised, light settings): from 49 s to 6.6 min (both of those: 8 k-points) on 4 vCPUs (AMD EPYC), summing to 13 min.", "r²SCAN+U relaxation, 2 runs (36 atoms, spin-polarised): 44 s (36 k-points, 8 steps) and 53 s (18 k-points, 9 steps) on 16 vCPUs (AMD EPYC).", "r²SCAN+U single point with band energies, 3 runs (36 atoms, 100 k-points, spin-polarised): from 38 s (bands at 30 k-points) to 69 s (bands at 127 k-points) on 16 vCPUs (AMD EPYC), summing to 2.9 min.", "Together these used 5.0 vCPU-hours."]}}